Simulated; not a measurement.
{"formula": "TaNi2", "space_group": "I4/mmm", "property": "relaxed structure and formation energy", "method": {"name": "r²SCAN", "program": "dft", "known_error": "On alloys and other crystals with few anions or none in our tests, it missed measured formation enthalpies by 0.05 eV per atom and volumes by 1.5% on average."}, "notes": ["A learned potential took the relaxation's first steps, and DFT finished it. No distortion of lower symmetry was looked for, except any that an order of spins or orbitals brings, so the crystal may be unstable against one.", "The values with spin–orbit coupling rest on a further run, with no atom moved. All the others leave it out.", "The hull is built from a list of measured and predicted phases of these elements, in the same method. Most of those were relaxed by a learned potential and then loosely by DFT, which in a few left the potential's cell as it was.", "In our tests the cohesive energies of 22 transition metals missed by 0.4 eV per atom on average, and a compound carries its elements' errors in proportion.", "The states at the Fermi level are averaged over about 0.1 eV.", "The formation energy is relative to bcc Ta and ferromagnetic fcc Ni."], "structure": {"cell": {"a": 3.145, "c": 7.826}, "sites": [["Ta", "2a", 0, 0, 0], ["Ni", "4e", 0, 0, 0.3336]], "relaxed_in": "r²SCAN", "before_relaxation": {"source": "a measured one from the Crystallography Open Database", "space_group": "I4/mmm", "cell": {"a": 3.16, "c": 7.95}, "sites": [["Ta", "2a", 0, 0, 0], ["Ni", "4e", 0, 0, 0.333]]}}, "values": {"formation_energy_eV_per_atom": -0.319, "energy_above_hull_meV_per_atom": 4, "cohesive_energy_eV_per_atom": 6.07, "band_gap_eV": 0.0, "states_at_fermi_level_per_eV_per_atom": 0.39, "unenhanced_sommerfeld_coefficient_mJ_per_K2_per_mol_of_atoms": 0.92, "density_g_per_cm3": 12.8, "volume_Å3_per_atom": 12.9, "magnetic_order": "none", "formation_energy_with_spin_orbit_eV_per_atom": -0.325, "band_gap_with_spin_orbit_eV": 0.0, "states_at_fermi_level_with_spin_orbit_per_eV_per_atom": 0.4, "dimensions_of_bonding": 3, "is_polar": false, "nearest_neighbours_Å": {"Ta–Ni": 2.58}, "neighbours": {"Ta": "10 Ni (8 at 2.58 and 2 at 2.61 Å) and 4 Ta at 3.14 Å", "Ni": "5 Ta (4 at 2.58 and 1 at 2.61 Å) and 5 Ni (4 at 2.58 and 1 at 2.60 Å)"}, "lowest_mixture_of_other_formulas": [{"formula": "TaNi3", "space_group": "I4/mmm", "share_of_atoms": 0.8, "formation_energy_eV_per_atom": -0.341, "structure_is_from": "the Materials Project"}, {"formula": "Ta2Ni", "space_group": "I4/mcm", "share_of_atoms": 0.2, "formation_energy_eV_per_atom": -0.253, "structure_is_from": "the Materials Project"}], "energy_above_that_mixture_meV_per_atom": 4}, "measured": ["Measured at an unlisted temperature: a = 3.160 Å and c = 7.950 Å (Kristallografiya 12, 350, 1967; COD 1522278). The relaxed volume is 2.5% smaller. In the measured cell, the relaxed fractional coordinates put every atom within 0.01 Å of its measured place.", "Measured: volume 13.23 Å³/atom (diffraction).", "Measured: volume 13.11 Å³/atom (diffraction)."], "notes_on_the_results": {"notes": ["Learned potentials relaxed some other structures of this formula and put them higher, and DFT didn't calculate them. The nearest are in space groups Fd-3m and P6_3/mmc, and are estimated to lie about 90 and 90 meV per atom higher.", "The relaxed crystal is itself among the listed phases, one from the Materials Project, and the Materials Project or the COD lists a sample in its space group.", "No lower state came from starting with parallel spins."]}, "run_times": {"relaxation_and_ground_state": ["r²SCAN single point, 4 runs (3 atoms): from 1 s (864 k-points, light settings) to 21 s (864 k-points, spin-polarised, light settings) on 4 vCPUs, summing to 31 s.", "r²SCAN relaxation (3 atoms, 972 k-points, 5 steps): 18 s on 4 vCPUs (AMD EPYC).", "r²SCAN relaxation (3 atoms, 5,400 k-points, 5 steps): 22 s on 16 vCPUs (AMD EPYC).", "r²SCAN single point with band energies (3 atoms, 1,125 k-points, bands at 460 k-points): 13 s on 4 vCPUs (Intel Xeon).", "r²SCAN single point with density of states (3 atoms, 4,000 k-points): 10 s on 4 vCPUs (AMD EPYC 9R45).", "r²SCAN+SOC single point with density of states (3 atoms, 4,000 k-points): 24 s on 16 vCPUs (AMD EPYC).", "Together these used 17 vCPU-minutes."]}}